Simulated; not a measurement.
{"formula": "C10H16Cl2N4O8", "space_group": "P-1", "property": "electric field gradients and quadrupole couplings", "method": {"name": "r²SCAN+rVV10", "program": "dft", "known_error": "In our tests on 74 crystals, 83 quadrupole couplings of various elements lay typically 10% from the measured ones, and within 25% four times in five, though small ones can be far off."}, "notes": ["The gradients are for atoms at rest. Vzz is the tensor's principal value of largest size. A coupling is the size of eQVzz/h, for the isotope's tabulated quadrupole moment Q (Stone, IAEA, INDC(NDS)-0833, 2021). A site's number counts its element's sites in the structure's order.", "Our tests had no ²H, and no ¹⁴N in a molecule. Where water or a CH₃, NH₃ or NH₄ group turns, a measured coupling is an average, and can be far smaller.", "The remaining notes are on the crystal's structure and ground state.", "In a crystal of molecules, the gap in r²SCAN+rVV10 was typically 35 to 45% narrower than by G₀W₀ in our tests."], "caution": "Some of these results are doubtful; see the notes after them.", "structure": {"cell": {"a": 5.174, "b": 7.522, "c": 9.574, "alpha": 94.16, "beta": 96.5, "gamma": 96.8}, "sites": [["C", "2i", 0.015, 0.2182, 0.4387], ["C", "2i", 0.1101, 0.2492, 0.0715], ["C", "2i", 0.1301, 0.0608, 0.0091], ["C", "2i", 0.1386, 0.1722, 0.326], ["C", "2i", 0.1578, 0.6547, 0.7444], ["H", "2i", -0.0339, 0.3113, 0.0059], ["H", "2i", 0.0425, 0.1854, 0.5464], ["H", "2i", 0.2021, 0.0765, 0.9071], ["H", "2i", 0.2784, 0.0004, 0.0743], ["H", "2i", 0.2719, 0.5723, 0.8081], ["H", "2i", 0.2925, 0.0889, 0.3168], ["H", "2i", 0.2975, 0.3339, 0.0786], ["H", "2i", 0.292, 0.6185, 0.5473], ["O", "2i", 0.1264, 0.7354, 0.2482], ["O", "2i", 0.4406, 0.1193, 0.686], ["O", "2i", 0.4442, 0.5808, 0.3685], ["O", "2i", 0.4743, 0.6427, 0.1317], ["N", "2i", 0.0271, 0.2524, 0.2132], ["N", "2i", 0.1677, 0.6745, 0.6079], ["Cl", "2i", 0.401, 0.7112, 0.2651]], "relaxed_in": "r²SCAN+rVV10", "starting_structure": "a measured one from the Crystallography Open Database"}, "values": {"sites": {"C1": {"Vzz_1e21_V_per_m2": -2.89, "asymmetry": 0.23}, "C2": {"Vzz_1e21_V_per_m2": 4.19, "asymmetry": 0.19}, "C3": {"Vzz_1e21_V_per_m2": -0.92, "asymmetry": 0.93}, "C4": {"Vzz_1e21_V_per_m2": -2.65, "asymmetry": 0.46}, "C5": {"Vzz_1e21_V_per_m2": -1.99, "asymmetry": 0.11}, "H1": {"Vzz_1e21_V_per_m2": 2.67, "asymmetry": 0.07, "isotope": "2H", "quadrupole_coupling_size_MHz": 0.184, "highest_NQR_line_MHz": 0.142}, "H2": {"Vzz_1e21_V_per_m2": 2.85, "asymmetry": 0.07, "isotope": "2H", "quadrupole_coupling_size_MHz": 0.197, "highest_NQR_line_MHz": 0.152}, "H3": {"Vzz_1e21_V_per_m2": 2.68, "asymmetry": 0.03, "isotope": "2H", "quadrupole_coupling_size_MHz": 0.185, "highest_NQR_line_MHz": 0.141}, "H4": {"Vzz_1e21_V_per_m2": 2.7, "asymmetry": 0.04, "isotope": "2H", "quadrupole_coupling_size_MHz": 0.187, "highest_NQR_line_MHz": 0.142}, "H5": {"Vzz_1e21_V_per_m2": 2.76, "asymmetry": 0.11, "isotope": "2H", "quadrupole_coupling_size_MHz": 0.191, "highest_NQR_line_MHz": 0.148}, "H6": {"Vzz_1e21_V_per_m2": 2.82, "asymmetry": 0.1, "isotope": "2H", "quadrupole_coupling_size_MHz": 0.195, "highest_NQR_line_MHz": 0.151}, "H7": {"Vzz_1e21_V_per_m2": 2.72, "asymmetry": 0.06, "isotope": "2H", "quadrupole_coupling_size_MHz": 0.188, "highest_NQR_line_MHz": 0.144}, "H8": {"Vzz_1e21_V_per_m2": 3.13, "asymmetry": 0.11, "isotope": "2H", "quadrupole_coupling_size_MHz": 0.216, "highest_NQR_line_MHz": 0.168}, "O1": {"Vzz_1e21_V_per_m2": 19.4, "asymmetry": 0.02, "isotope": "17O", "quadrupole_coupling_size_MHz": 12.0, "highest_NQR_line_MHz": 3.6}, "O2": {"Vzz_1e21_V_per_m2": 19.5, "asymmetry": 0.02, "isotope": "17O", "quadrupole_coupling_size_MHz": 12.1, "highest_NQR_line_MHz": 3.62}, "O3": {"Vzz_1e21_V_per_m2": 19.8, "asymmetry": 0.05, "isotope": "17O", "quadrupole_coupling_size_MHz": 12.3, "highest_NQR_line_MHz": 3.68}, "O4": {"Vzz_1e21_V_per_m2": 19.6, "asymmetry": 0.04, "isotope": "17O", "quadrupole_coupling_size_MHz": 12.1, "highest_NQR_line_MHz": 3.63}, "N1": {"Vzz_1e21_V_per_m2": -3.73, "asymmetry": 0.15, "isotope": "14N", "quadrupole_coupling_size_MHz": 1.84, "highest_NQR_line_MHz": 1.45}, "N2": {"Vzz_1e21_V_per_m2": -3.45, "asymmetry": 0.63, "isotope": "14N", "quadrupole_coupling_size_MHz": 1.71, "highest_NQR_line_MHz": 1.55}, "Cl": {"Vzz_1e21_V_per_m2": 0.6, "asymmetry": 0.46, "Vzz_axis": "towards a neighbouring O", "isotope": "35Cl", "quadrupole_coupling_size_MHz": 1.19, "highest_NQR_line_MHz": 0.613}}}, "ground_state": {"method": "r²SCAN+rVV10", "program": "dft", "energy_above_hull_meV_per_atom": 593, "magnetic_order": "none"}, "notes_on_the_results": {"notes": ["By Löwdin's projections, Cl's p orbital along the axis of Vzz holds 1.01 electrons, and the two across it 1.01 each on average. These counts move charge from anions to cations, so they compare only between sites with like neighbours, and to about 0.03 electron. In our tests an imbalance of under 0.2 electron followed the gradient poorly.", "Where the asymmetry is near 1, Vzz's sign and axis say little.", "The remaining notes are on the crystal's structure and ground state.", "Its volume ends 9% smaller and its cell's a ends 7% shorter than in the measured structure from which it began. The calculation leaves out thermal and zero-point expansion."]}, "run_times": {"this_property": ["r²SCAN+rVV10 single point with electric field gradients (40 atoms, 105 k-points): 14 s on 16 vCPUs (AMD EPYC).", "r²SCAN+rVV10 single point (40 atoms, 105 k-points): 21 s on 16 vCPUs (AMD EPYC).", "Together these used 9.3 vCPU-minutes."]}}